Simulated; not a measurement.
{"formula": "LiCo2Ge", "space_group": "Fm-3m", "property": "surface energy and work function", "of": {"face": "(1 1 0)", "termination": "LiCo2Ge, with LiCo2Ge at 1.97 Å beneath it as cut"}, "method": {"name": "r²SCAN on a slab", "program": "dft", "known_error": "In our r²SCAN tests on four faces of Fe and Ni, work functions were 0.25 to 1.0 eV too low, and Fe's mean surface energy matched measurement; other magnets' are untested."}, "notes": ["The slab was started in the crystal's magnetic order, and no other was tried at the face.", "The surface stress is rough: in our test on one face of a metal, it went from 0.8 to 1.9 N/m with the mesh and the thickness.", "The moments are sizes, for each element's outermost atoms, however deep those lie. Each is within a sphere whose radius is about 0.4 of its atom's shortest bond, so a change in that bond at the face changes the value by that alone.", "The cut breaks 18.3 Co–Co (2.77 to 2.79 Å), 18.3 Co–Ge (2.41 Å), 18.3 Li–Co (2.41 Å) and 18.3 Li–Ge (2.78 Å) bonds per nm², for the two new faces together.", "The slab is bare and stoichiometric. A learned potential (PET-OMat) chose its cut and starting positions, from which r²SCAN relaxed it. A reconstruction may have been missed, and no other thickness was tried.", "The remaining notes are on the crystal's structure and ground state.", "r²SCAN puts the magnetic metals Cr, Fe and Co too low in energy beside many of their compounds, so one that has been made can seem unstable, most of all where that element is among its competing phases."], "caution": "Some of these results are doubtful; see the notes after them.", "structure": {"cell": {"a": 5.564}, "sites": [["Li", "4a", 0, 0, 0], ["Co", "8c", 0.25, 0.25, 0.25], ["Ge", "4b", 0.5, 0.5, 0.5]], "relaxed_in": "r²SCAN", "starting_structure": "a measured one from the Crystallography Open Database", "slab": {"atoms": 48, "thickness_A": 11.8, "surface_cell": {"a": 6.81, "b": 6.81, "gamma": 70.5}}}, "values": {"surface_energy_J_per_m2": 1.59, "work_function_eV": 3.66, "tensile_surface_stress_averaged_over_directions_N_per_m": 0.3, "outer_atoms_move_out_from_slab_middle_A": {"Co": -0.14, "Ge": 0.1, "Li": 0.71}, "moment_within_spheres_of_topmost_atoms_μB": {"Co": 1.39}, "their_moment_within_spheres_in_the_crystal_μB": {"Co": 0.6}}, "ground_state": {"method": "r²SCAN", "program": "dft", "energy_above_hull_meV_per_atom": 95, "magnetic_order": "antiferromagnetic"}, "notes_on_the_results": {"notes": ["Those differ slightly, which adds to the error of any difference between the runs, and can by itself fail a check.", "The remaining notes are on the crystal's structure and ground state.", "Its volume ends 6% smaller than in the measured structure from which it began, which is beyond the usual error.", "DFT often gives a metal weak moments that the real one lacks, so this one's may not be real."]}, "run_times": {"this_property": ["The learned potential PET-OMat, first guess at the structure, which DFT may not use (8 atoms): 12 s on 4 vCPUs (Intel Xeon).", "The learned potential PET-OMat, screening and relaxations of candidate slabs, 4 runs (at most 96 atoms): from 30 s (1 face) to 2.0 min (7 faces) on 16 vCPUs (AMD EPYC), summing to 3.6 min.", "r²SCAN relaxation in a fixed cell, 2 runs (spin-polarised, cell with vacuum): 1.9 min (48 atoms, 36 k-points, 5 steps) and 4.7 min (32 atoms, 50 k-points, 9 steps) on 16 vCPUs (Intel Xeon).", "r²SCAN single point, 8 runs (spin-polarised): from 22 s (8 atoms, 2,156 k-points) to 4.9 min (32 atoms, 98 k-points, cell with vacuum) on 16 vCPUs (Intel Xeon), summing to 15 min.", "r²SCAN relaxation in a fixed cell, 2 runs (spin-polarised, cell with vacuum, 4 steps): 81 s (16 atoms, 100 k-points) and 19 min (32 atoms, 60 k-points) on 16 vCPUs.", "Together these used 12 vCPU-hours.", "These runs were for 4 cuts of its faces together."]}}